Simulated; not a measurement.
{"formula": "BaZnSn2F8", "space_group": "P-1", "property": "relaxed structure and formation energy", "method": {"name": "r²SCAN+rVV10", "program": "dft", "known_error": "On layered crystals in our tests, it missed measured formation enthalpies by 0.08 eV per atom and volumes by 1.9% on average; but in 131 F-rich crystals, r²SCAN+rVV10, mostly without a U, made every volume smaller than the measured one, by 6% on average. Its competing phases and elements may have used one too. Put on one zero, their energies agreed within 0.13 meV per atom in nine of ten, but about one magnetic run in fifty ended in another state."}, "notes": ["The values with spin–orbit coupling rest on a further run, with no atom moved. All the others leave it out.", "The hull is built from a list of measured and predicted phases of these elements, in the same method. Most of those were relaxed by a learned potential and then loosely by DFT, which in a few left the potential's cell as it was.", "A label such as F1 counts that element's sites, in the structure's order.", "The formation energy is relative to bcc Ba, hcp Zn, grey Sn and F₂ molecules.", "Our list of phases has no other structure of this formula, so none was compared.", "The gap of a halide in r²SCAN+rVV10 is typically 25 to 35% too narrow, by our tests."], "caution": "Some of these results are doubtful; see the notes after them.", "values": {"formation_energy_eV_per_atom": -2.889, "energy_above_hull_meV_per_atom": 74, "cohesive_energy_eV_per_atom": 4.38, "band_gap_eV": 3.85, "gap_is_direct": false, "least_direct_gap_eV": 3.92, "density_g_per_cm3": 5.35, "volume_Å3_per_atom": 15.33, "magnetic_order": "none", "formation_energy_with_spin_orbit_eV_per_atom": -2.883, "band_gap_with_spin_orbit_eV": 3.83, "least_direct_gap_with_spin_orbit_eV": 3.9, "dimensions_of_bonding": 2, "is_polar": false, "nearest_neighbours_Å": {"Zn–F": 1.93, "Sn–F": 2.18, "Ba–F": 2.67}, "neighbours": {"Ba": "10 F at 2.67 to 3.01 Å [2 more F at 3.35 Å]", "Zn": "6 F (2 at 1.93, 2 at 2.00 and 2 at 2.31 Å) [ZnF₆ octahedron, uneven bonds, angles 73 to 107°]", "Sn": "7 F (3 at 2.18 to 2.20 and 4 at 2.55 to 2.87 Å) [1 more F at 3.34 Å]", "F1": "1 Zn at 1.93 Å, 1 Ba at 2.67 Å and 2 Sn at 2.83 and 2.87 Å", "F2": "2 Sn at 2.20 and 2.55 Å, 1 Zn at 2.31 Å and 1 Ba at 2.67 Å", "F3": "1 Zn at 2.00 Å, 1 Sn at 2.20 Å (Zn–F–Sn 99°) and 1 Ba at 3.01 Å", "F4": "2 Sn at 2.18 and 2.55 Å and 2 Ba at 2.75 and 2.89 Å"}, "shortest_distances_of_other_pairs_Å": {"Zn–Sn": 3.2, "Ba–Zn": 3.55, "Sn–Sn": 3.57, "Ba–Sn": 3.94}, "lowest_mixture_of_other_formulas": [{"formula": "BaSnF4", "space_group": "P4/nmm", "share_of_atoms": 0.357, "formation_energy_eV_per_atom": -3.388, "structure_is_from": "the Materials Project"}, {"formula": "Ba2Zn7F18", "space_group": "P-1", "share_of_atoms": 0.321, "formation_energy_eV_per_atom": -3.005, "structure_is_from": "the Materials Project"}, {"formula": "SnF2", "space_group": "Pbcn", "share_of_atoms": 0.321, "formation_energy_eV_per_atom": -2.446, "structure_is_from": "our own calculations"}], "energy_above_that_mixture_meV_per_atom": 74}, "structure": {"cell": {"a": 4.446, "b": 6.038, "c": 7.099, "alpha": 93.69, "beta": 75.26, "gamma": 91.35}, "sites": [["Ba", "1a", 0, 0, 0], ["Zn", "1b", 0, 0, 0.5], ["Sn", "2i", 0.3939, 0.5768, 0.2871], ["F", "2i", 0.0586, 0.766, 0.6608], ["F", "2i", 0.0573, 0.2865, 0.7211], ["F", "2i", 0.4212, 0.9409, 0.3227], ["F", "2i", 0.4898, 0.2873, 1.0001]], "relaxed_in": "r²SCAN+rVV10", "before_relaxation": {"source": "a calculated one from the Alexandria database", "space_group": "P-1", "cell": {"a": 4.402, "b": 6.226, "c": 7.921, "alpha": 88.61, "beta": 82.89, "gamma": 87.89}, "sites": [["Ba", "1a", 0, 0, 0], ["Zn", "1b", 0, 0, 0.5], ["Sn", "2i", 0.4493, 0.5462, 0.264], ["F", "2i", 0.0088, 0.825, 0.6992], ["F", "2i", 0.0421, 0.338, 0.7659], ["F", "2i", 0.4055, 0.8492, 0.3887], ["F", "2i", 0.4988, 0.2626, 0.9724]]}}, "notes_on_the_results": {"notes": ["DFT reaches this structure both by itself and after a learned potential has taken the relaxation's first steps. No distortion of lower symmetry was looked for, except any that an order of spins or orbitals brings, so the crystal may be unstable against one.", "The crystal's relaxation moved far from the starting structure.", "Through its 10 F, Ba shares faces with 2 Sn, edges with 2 Ba, 2 Zn and 4 Sn, and corners with 2 Zn and 4 Sn. Through its 6 F, Zn shares faces with 2 Sn, edges with 2 Ba, and corners with 2 Ba and 4 Sn. Through its 7 F, Sn shares faces with 1 Ba and 1 Zn, edges with 2 Ba and 2 Sn, and corners with 2 Ba, 2 Zn and 2 Sn.", "The strongest bonds, judged by their lengths, form layers, and the shortest contact between those is Sn–F at 2.55 Å.", "The SnF₂ in the mixture lies 5 meV per atom below a measured form, which is in space group C2/c (COD 1523455).", "No moments survive from a start with parallel spins.", "The band gap is indirect, from the zone-boundary point k = (0.5, −0.5, 0) to the zone-boundary point k = (0, 0.5, 0). The least direct gap lies at the zone-boundary point k = (0.5, 0, 0). Here k is in the reciprocal axes of the conventional cell."]}, "run_times": {"relaxation_and_ground_state": ["The learned potential PET-MAD, first guess at the structure, which DFT may not use (12 atoms): 15 s on 4 vCPUs (AMD EPYC).", "r²SCAN+rVV10 single point, 2 runs (12 atoms, spin-polarised): 7 s (54 k-points) and 11 s (40 k-points) on 16 vCPUs (AMD EPYC).", "r²SCAN+rVV10 single point (12 atoms, 40 k-points): 9 s on 4 vCPUs (AMD EPYC).", "r²SCAN+rVV10 relaxation, 4 runs (12 atoms): from 10 s (224 k-points, 2 steps) to 19 s (40 k-points, 7 steps) on 16 vCPUs (AMD EPYC), summing to 57 s.", "r²SCAN+rVV10 single point with band energies, 2 runs (12 atoms, 54 k-points): 8 s (bands at 37 k-points) and 15 s (bands at 195 k-points) on 16 vCPUs (AMD EPYC).", "r²SCAN+rVV10+SOC single point with band energies (12 atoms, 40 k-points, bands at 12 k-points): 11 s on 16 vCPUs (AMD EPYC).", "Together these used 31 vCPU-minutes."]}}